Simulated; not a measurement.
{"formula": "CdGaSbSe", "space_group": "R3m", "property": "point defect", "of": {"defect": "Sb vacancy"}, "method": {"name": "DD-RSH-CAM supercell at one k-point, with the atoms held where r²SCAN+rVV10 left them after a search in PBEsol, and corrected for its size", "program": "VASP 6.6.1, with our DFT code for the band gap and the permittivities, and pydefect 0.10.1 for the correction", "known_error": "Seven anion vacancies' levels were 0.2 eV from measured ones on average."}, "notes": ["Charges from +3 to −3 were calculated, in a supercell of 48 atoms whose images lie 11.4 Å apart. There, at one mean-value k-point, away from Γ, VASP relaxed 19 defect structures with PBEsol, and then, with r²SCAN+rVV10, the best at each charge that the defect held. A relaxation stops, often at its first step in the second functional, once it is predicted to gain under 4 meV more in the first or 8 meV in the second, and that gain is counted. One that runs out of steps may have up to 50 meV left. The size correction (after Kumagai and Oba) uses a static permittivity of 12.5 to 12.9 by axis.", "VASP then ran DD-RSH-CAM on seven of the defect's structures and on the perfect cell, with the atoms held. Those are the states that were stable in r²SCAN or might become so, and the hybrid hasn't tested any other charge. The valence-band top is the perfect cell's highest level, moved by r²SCAN's step from its k-point to the true top, and the gap of 1.1 eV is DD-RSH-CAM's by our DFT code. These values leave out spin–orbit coupling, which narrows the ground state's gap by 0.20 eV. DD-RSH-CAM's share of exact exchange falls from 100% at short range to 10% at long range, which is the inverse of the crystal's electronic permittivity, and is half way between at 0.4 Å.", "The remaining notes are on the crystal's structure and ground state.", "Without spin–orbit coupling, a narrow gap in r²SCAN+rVV10 of a compound of Sb, Te, Hg or Tl can be too wide as well as too narrow.", "With spin–orbit coupling a gap in r²SCAN+rVV10 is usually too narrow, so it needn't be nearer the real one than the gap without."], "caution": "Some of these results are doubtful; see the notes after them.", "values": {"host_band_gap_eV": 1.14, "stable_charges": [3, 1, -1, -3], "further_charges_may_be_stable": true, "transition_levels": [{"charges": "+3/+1", "above_valence_band_eV": 0.36, "below_conduction_band_eV": 0.78}, {"charges": "+1/-1", "above_valence_band_eV": 0.68, "below_conduction_band_eV": 0.45}, {"charges": "-1/-3", "above_valence_band_eV": 1.13, "below_conduction_band_eV": 0.01}]}, "structure": {"cell": {"a": 4.305, "c": 21.238}, "sites": [["Cd", "3a", 0, 0, 0], ["Ga", "3a", 0, 0, 0.4956], ["Sb", "3a", 0, 0, 0.8692], ["Se", "3a", 0, 0, 0.3799]], "relaxed_in": "r²SCAN+rVV10", "starting_structure": "a guess, made by putting other elements into a structure that a learned potential had relaxed, and scaling its cell"}, "ground_state": {"method": "r²SCAN+rVV10", "program": "our DFT code", "energy_above_hull_meV_per_atom": 13, "magnetic_order": "none"}, "notes_on_the_results": {"notes": ["As the Fermi level rises through the gap, the defect's charge goes from +3 to +1, then −1, then −3. (+3/+1) lies 0.36 eV above the valence-band top and 0.78 eV below the conduction-band bottom. It takes more than one electron at once (negative U), and there the charge +2 lies 0.26 eV higher. (+1/−1) lies 0.68 eV above the valence-band top and 0.45 eV below the conduction-band bottom. It takes more than one electron at once (negative U), and there the charge 0 lies 0.18 eV higher. (−1/−3) lies 1.13 eV above the valence-band top and 0.01 eV below the conduction-band bottom. It takes more than one electron at once (negative U), and there the charge −2 lies 0.24 eV higher.", "Counting from the valence-band top, the study from r²SCAN+rVV10's energies, in HSE06's gap of 1.0 eV, has (+1/−1) at 0.31 eV; (−1/−3) at 0.74 eV. That puts (+1/−1) 0.66 eV and (−1/−3) 0.23 eV below HSE06's conduction-band bottom.", "At a charge of +3, its 3 nearest Ga (at first 2.63 Å away) move about 0.55 Å outwards, and its nearest Cd (at first 2.78 Å away) moves about 0.75 Å outwards. At a charge of +1, its 3 nearest Ga (at first 2.63 Å away) move by up to 0.6 Å outwards and 0.5 Å inwards, and its nearest Cd (at first 2.78 Å away) moves about 0.75 Å outwards. At a charge of −1, one Ga atom nearby moves 1.3 Å towards the site, and then has 1 Se at 2.57 Å, 2 Ga at 2.71 Å and 2 Sb at 3.00 to 3.03 Å. At a charge of −3, one Ga atom nearby moves 2.7 Å, into the empty site, and then has 2 Ga at 2.44 Å and 1 Cd at 2.57 Å.", "That near the conduction-band bottom, and at so high a charge, (−1/−3) may not lie in the gap at all, given the error of the correction for the cell's size.", "At a charge of −3 it has in effect become Ga on Sb's site beside a vacancy of Ga. No barrier to that change was calculated, so a plain vacancy may persist, with other levels. Only the nearest neighbours are listed, so longer bonds may be left out.", "The study in r²SCAN has these doubts, which the hybrid hasn't tested. With the Fermi level at the valence-band top, Se on Sb's site and a distant vacancy of Se together cost 0.9 eV less, so there this vacancy may turn into such a pair."]}, "run_times": {"this_property": ["Our DFT code, r²SCAN DFPT permittivity and Born charges with their ground state (4 atoms, 392 k-points, further k-points of its own for the field's response): 45 s on 16 vCPUs (AMD EPYC).", "Our DFT code, RPA@r²SCAN dielectric matrix at one q-point with its ground state (4 atoms, 4 k-points, 1,020 empty bands, 150 eV screening cutoff): 5 s on 16 vCPUs (AMD EPYC).", "Our DFT code, DD-RSH-CAM single point (4 atoms, 196 k-points): 53 s on 16 vCPUs (AMD EPYC).", "Our DFT code, DD-RSH-CAM's screened stand-in single point with band energies (4 atoms, 196 k-points, bands at 3 k-points): 56 s on 16 vCPUs (AMD EPYC).", "Our DFT code, r²SCAN single point, 2 runs (4 atoms): 6 s (108 k-points) and 8 s (392 k-points) on 4 vCPUs (AMD EPYC).", "Our DFT code, r²SCAN single point with band energies, 4 runs (4 atoms, 196 k-points): from 7 s (bands at 21 k-points) to 24 s (bands at 150 k-points) on 4 vCPUs (AMD EPYC), summing to 47 s.", "Our DFT code, HSE06 single point with band energies (4 atoms, 196 k-points, bands at 3 k-points): 65 s on 16 vCPUs (AMD EPYC).", "Our DFT code, r²SCAN single point with band energies (4 atoms, 196 k-points, bands at 4 k-points): 8 s on 4 vCPUs (AMD EPYC).", "Our DFT code, r²SCAN DFPT Γ-point phonons, permittivity and Born charges with their ground state (4 atoms, 392 k-points, further k-points of its own for the field's response): 49 s on 16 vCPUs (AMD EPYC).", "pydefect, finite-size charge corrections, 28 runs: 2 to 3 s each on 4 vCPUs, summing to 67 s.", "Its runs, timed or not, include those on the perfect crystal, and the semilocal search for the defect's structures."]}}